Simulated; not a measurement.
{"formula": "ThSiO4", "space_group": "I4_1/amd", "property": "electronic permittivity and Born charges", "method": {"name": "HSE06 perturbation theory, with the ions held, on the structure from r²SCAN", "program": "dft", "known_error": "In our tests of HSE06 on 19 crystals without moments, the electronic permittivity was typically 2% from the measured one, and at worst 35% too low."}, "notes": ["The indices and the reflectance, at normal incidence, hold well below the gap and above the vibrations, and the polarisability is by Clausius and Mossotti's relation. A single permittivity is a mean over directions, and the single index and the reflectance follow from the mean electronic permittivity. The principal indices are listed lowest first, and the birefringence is their spread.", "Tensors have x along a and y in the plane of a and b, and a Born tensor is that of the atom at its site's listed position, with a row for each direction of the field.", "The structure's stability wasn't tested in HSE06.", "The values leave out spin–orbit coupling.", "The remaining notes are on the crystal's structure and ground state.", "The gap in r²SCAN is typically 20 to 30% too narrow, by our tests."], "structure": {"origin_choice": 2, "cell": {"a": 7.151, "c": 6.328}, "sites": [["Th", "4a", 0, 0.75, 0.125], ["Si", "4b", 0, 0.25, 0.375], ["O", "16h", 0, 0.0738, 0.2098]], "relaxed_in": "r²SCAN", "starting_structure": "a measured one from the Crystallography Open Database"}, "values": {"electronic_permittivity": 3.36, "refractive_index": 1.83, "principal_refractive_indices": [1.814, 1.814, 1.872], "birefringence": 0.059, "reflectance_below_the_gap": 0.087, "electronic_polarisability_Å3_per_formula_unit": 8.51, "electronic_permittivity_tensor": [[3.29, 0, 0], [0, 3.29, 0], [0, 0, 3.51]], "born_charges_e": [{"site": "Th", "mean": 5.42, "tensor": [[5.45, 0, 0], [0, 5.45, 0], [0, 0, 5.34]]}, {"site": "Si", "mean": 3.51, "tensor": [[3.14, 0, 0], [0, 3.14, 0], [0, 0, 4.25]]}, {"site": "O", "mean": -2.23, "tensor": [[-1.1, 0, 0], [0, -3.19, -0.3], [0, -0.29, -2.4]]}]}, "measured": ["Measured: refractive index 1.8 (tetragonal, single value listed).", "Measured: refractive index 1.8 (thorite, at 589 nm, anisotropic crystal).", "Measured: refractive index 1.8 (thorite, at 589 nm)."], "ground_state": {"method": "r²SCAN", "program": "dft", "energy_above_hull_meV_per_atom": 0, "magnetic_order": "none"}, "run_times": {"this_property": ["HSE06 single point (12 atoms, 3×3×3 k-mesh): 7 s on 16 vCPUs (AMD EPYC).", "HSE06 DFPT permittivity and Born charges with their ground state (12 atoms, 3×3×3 k-mesh, further k-points of its own for the field's response): 27 s on 16 vCPUs (AMD EPYC).", "Together these used 9.1 vCPU-minutes."]}}